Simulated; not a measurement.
{"formula": "MgSnO3", "space_group": "R3c", "property": "Bader charges", "method": {"name": "r²SCAN, with Bader's analysis of the density", "program": "our DFT code", "known_error": "In our tests on over 100 crystals, our DFT code's and VASP's mean charges of an element differed by 0.01 e in the median, and by about 0.3 e at most, in perchlorates, where our DFT code's match a calculation with all the electrons."}, "notes": ["A Bader charge is not an oxidation state: in a salt it's usually smaller, and in an alloy it also counts how the atoms share the space.", "Our own script averages the atoms' charges, and gives any maximum of the density on a bond between two like atoms of a non-metal or metalloid to those atoms.", "The values leave out spin–orbit coupling.", "The remaining notes are on the crystal's structure and ground state.", "The gap in r²SCAN is typically 20 to 30% too narrow, by our tests."], "structure": {"cell": {"a": 5.239, "c": 14.04}, "sites": [["Mg", "6a", 0, 0, 0], ["Sn", "6a", 0, 0, 0.209], ["O", "18b", 0.0355, 0.3634, 0.2741]], "relaxed_in": "r²SCAN", "starting_structure": "a calculated one from the Alexandria database"}, "values": {"mean_charges_e": {"Mg": 1.76, "Sn": 2.56, "O": -1.44}, "mean_basin_volumes_Å3": {"Mg": 4.7, "Sn": 10.1, "O": 13.6}}, "ground_state": {"method": "r²SCAN", "program": "our DFT code", "energy_above_hull_meV_per_atom": 6, "magnetic_order": "none"}, "run_times": {"this_property": ["Our DFT code, r²SCAN single point with Bader charges (10 atoms, 7×7×7 k-mesh): 15 s on 4 vCPUs (Intel Xeon)."]}}